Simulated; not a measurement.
{"formula": "PrNi", "space_group": "Cmcm", "property": "relaxed structure and ground state", "method": {"name": "rVV10", "program": "VASP 6.6.1", "in_general": "The crystal is relaxed with density functional theory in VASP, a plane-wave PAW code, using rVV10, a nonlocal van der Waals functional, with spin. DFT starts from a learned potential's guess (PET-MAD or PET-OMat) where that lies near the starting structure, and from the starting structure too where the guess goes far. A few collinear magnetic orders are tried wherever a moment survives, and the relaxation keeps the starting symmetry unless such an order lowers it. All this is at 0 K, for perfectly ordered crystals, without zero-point energy, spin–orbit coupling or a Hubbard U. VASP gives the energies, forces and stresses, and our own optimiser moves the atoms and the cell, with the stress corrected for the finite cutoff.", "caveats": ["Holding 4f in the core can leave false steps in formation energy against La and Lu, which keep it in the valence. We haven't measured them in rVV10. A frozen 4f shell overstates the lanthanides' contraction. In our r²SCAN tests against measured cells, insulators' volumes were typically 2% too large with Pr or Nd and 1 to 2% too small with Dy to Tm, against 0.5% too large with Y, La or Lu.", "Our PAW files hold the 4f electrons of Pr in the core, as those of a trivalent ion, so its 4f moments and levels are left out unless a method treats that shell by name."]}, "notes": ["Pr is calculated as trivalent, with its 4f electrons held in the core, so their moment and levels are left out.", "Holding 4f in the core can leave false steps in formation energy against La and Lu, which keep it in the valence. We haven't measured them in rVV10. A frozen 4f shell overstates the lanthanides' contraction. In our r²SCAN tests against measured cells, insulators' volumes were typically 2% too large with Pr or Nd and 1 to 2% too small with Dy to Tm, against 0.5% too large with Y, La or Lu."], "structure": {"cell": {"a": 3.897, "b": 10.734, "c": 4.38}, "sites": [["Pr", "4c", 0, 0.1378, 0.25], ["Ni", "4c", 0, 0.4272, 0.25]], "relaxed_in": "rVV10", "starting_structure": "a measured one from the Crystallography Open Database", "before_relaxation": {"space_group": "Cmcm", "cell": {"a": 3.831, "b": 10.543, "c": 4.369}, "sites": [["Pr", "4c", 0, 0.1382, 0.25], ["Ni", "4c", 0, 0.4276, 0.25]]}}, "values": {"volume_Å3_per_atom": 22.9, "density_g_per_cm3": 7.24, "formation_energy_eV_per_atom": -0.309, "band_gap_eV": 0.0, "magnetic_order_without_4f_moments": "none"}, "measured": ["Measured at an unlisted temperature: a = 3.831 Å, b = 10.543 Å and c = 4.369 Å (Physical Review B 68, 134452, 2003; COD 1534001). The relaxed volume is 3.8% larger. In the measured cell, the relaxed fractional coordinates put every atom within 0.01 Å of its measured place."], "notes_on_the_results": {"notes": ["Relaxed PrNi: space group Cmcm, 4 atoms in the primitive cell, 22.90 Å³ per atom, 7.24 g/cm³", "Neighbours: Pr has 7 Ni (2 at 2.98, 4 at 3.01 and 1 at 3.11 Å) and 8 Pr (2 at 3.68, 4 at 3.79 and 2 at 3.90 Å). Ni has 2 Ni at 2.69 Å (109° apart) and 7 Pr (2 at 2.98, 4 at 3.01 and 1 at 3.11 Å).", "Formation energy: −0.309 eV per atom, from double hcp Pr (space group P6_3/mmc) and ferromagnetic fcc Ni (space group Fm-3m).", "Magnetism: no moments. No lower state came from starting with parallel or opposed spins. Pr's 4f moment is left out, since its 4f electrons are held in the core.", "Band gap (rVV10): none, so it is a metal. The density of states at the Fermi level, averaged over about 0.1 eV, is 0.82 per eV per atom."]}, "run_times": {"this_calculation": ["VASP, rVV10 single point, 10 runs (light settings): from 31 s (4 atoms, 240 k-points) to 7.5 min (8 atoms, 120 k-points, spin-polarised) on 16 vCPUs, summing to 22 min.", "The learned potential PET-OMat, finite-difference Hessian to precondition DFT's relaxation, 2 runs (4 atoms): 10 s each on 4 vCPUs (AMD EPYC).", "VASP, rVV10 relaxation, 2 runs (4 atoms, 5 steps): 2.8 min (200 k-points) and 6.0 min (1,200 k-points) on 16 vCPUs.", "VASP, rVV10 single point with band energies (4 atoms, 480 k-points, bands at 238 k-points): 1.7 min on 16 vCPUs (Intel Xeon).", "Together these used 8.6 vCPU-hours."]}}